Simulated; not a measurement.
{"formula": "Zr3O3N2", "space_group": "Cmcm", "property": "point defect", "of": {"defect": "C on N's site"}, "method": {"name": "HSE06 supercell at one k-point, with the atoms held where r²SCAN left them after a search in PBEsol, and corrected for its size", "program": "VASP 6.6.1, with our DFT code for the band gap and the permittivities, and pydefect 0.10.1 for the correction"}, "notes": ["Charges from +3 to −1 were calculated, in a supercell of 80 atoms whose images lie 10.6 Å apart. There, at one mean-value k-point, away from Γ, VASP relaxed 14 defect structures with PBEsol, and then, with r²SCAN, the best at each charge that the defect held. A relaxation stops, often at its first step in the second functional, once it is predicted to gain under 4 meV more in the first or 8 meV in the second, and that gain is counted. One that runs out of steps may have up to 50 meV left. The size correction (after Kumagai and Oba) uses a static permittivity of 13 to 25 by axis.", "VASP then ran HSE06 on six of the defect's structures and on the perfect cell, with the atoms held. Those are the states that were stable in r²SCAN or might become so, and the hybrid hasn't tested any other charge. The valence-band top is the perfect cell's highest level, moved by r²SCAN's step from its k-point to the true top, and the gap of 4.1 eV is HSE06's by our DFT code.", "The remaining notes are on the crystal's structure and ground state.", "The gap in r²SCAN is typically 20 to 30% too narrow, by our tests."], "caution": "Some of these results are doubtful; see the notes after them.", "structure": {"cell": {"a": 4.048, "b": 10.643, "c": 10.646}, "sites": [["Zr", "4c", 0, 0.1909, 0.25], ["Zr", "8f", 0, 0.1434, 0.5577], ["O", "4c", 0, 0.753, 0.25], ["O", "8f", 0, 0.0436, 0.1156], ["N", "8f", 0, 0.2987, 0.0789]], "relaxed_in": "r²SCAN", "starting_structure": "a calculated one from the Materials Project"}, "values": {"host_band_gap_eV": 4.08, "stable_charges": [3, -1], "further_charges_may_be_stable": true, "transition_levels": [{"charges": "+3/-1", "above_valence_band_eV": 1.66, "below_conduction_band_eV": 2.42}]}, "ground_state": {"method": "r²SCAN", "program": "our DFT code", "energy_above_hull_meV_per_atom": 7, "magnetic_order": "none"}, "notes_on_the_results": {"notes": ["As the Fermi level rises through the gap, the defect's charge goes from +3 to −1. (+3/−1) lies 1.66 eV above the valence-band top and 2.42 eV below the conduction-band bottom. It takes more than one electron at once (negative U), and there the charge +2 lies 0.14 eV higher, +1 lies 0.79 eV higher and 0 lies 0.34 eV higher.", "Counting from the valence-band top, the study from r²SCAN's energies, in the same gap, has (+3/−1) at 1.60 eV.", "At a charge of −1, it has 4 Zr at 2.13 to 2.18 Å, where N had 4 Zr at 2.13 to 2.20 Å. At a charge of +3, it has 1 N at 1.32 Å and 2 Zr at 2.20 to 2.26 Å, where N had 4 Zr at 2.13 to 2.20 Å (of which 2 Zr are now 2.54 to 2.63 Å away), and lies 0.6 Å off the site, and one N atom has moved 0.9 Å towards the defect's site.", "No charge more positive than +3 was calculated, though it may reach one, so a level may be missing. Only the nearest neighbours are listed, so longer bonds may be left out.", "HSE06 often makes so wide a gap too narrow, by a few tenths of an eV or, in the widest, by over 2 eV, so levels may lie further from one edge or both than is given, and one just inside the true gap may be missed.", "Another form of this crystal is 4 meV per atom lower, so this one may be unstable to a distortion that this supercell can't hold."], "on_the_method": {"known_error": "Only two deep acceptors' levels were checked, which were 0.06 and 0.13 eV deeper than measured."}}, "run_times": {"this_property": ["Our DFT code, r²SCAN single point (16 atoms, 48 k-points): 5 s on 4 vCPUs (AMD EPYC 9R45).", "Our DFT code, HSE06 single point with band energies (16 atoms, 24 k-points, bands at 2 k-points): 43 s on 16 vCPUs (Intel Xeon).", "Our DFT code, r²SCAN single point with band energies (16 atoms, 96 k-points, bands at 4 k-points): 10 s on 4 vCPUs (AMD EPYC 9R45).", "Our DFT code, r²SCAN DFPT Γ-point phonons, permittivity and Born charges with their ground state (16 atoms, 48 k-points, further k-points of its own for the field's response): 45 s on 16 vCPUs (AMD EPYC).", "pydefect, finite-size charge corrections, 24 runs: 2 to 6 s each on 4 vCPUs, summing to 69 s.", "Its runs, timed or not, include those on the perfect crystal, and the semilocal search for the defect's structures."]}}